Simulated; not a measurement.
{"formula": "AgZr2(PO4)3", "space_group": "R-3c", "property": "electric field gradients and quadrupole couplings", "method": {"name": "r²SCAN", "program": "dft", "known_error": "In our tests on 74 crystals, 83 quadrupole couplings of various elements lay typically 10% from the measured ones, and within 25% four times in five, though small ones can be far off."}, "notes": ["The gradients are for atoms at rest. Vzz is the tensor's principal value of largest size. A coupling is the size of eQVzz/h, for the isotope's tabulated quadrupole moment Q (Stone, IAEA, INDC(NDS)-0833, 2021). A site's number counts its element's sites in the structure's order.", "The remaining notes are on the crystal's structure and ground state.", "r²SCAN puts Cu's and Ag's filled d levels too high, so such a compound's gap is typically 0.8 to 1.5 eV too narrow, and can close."], "structure": {"cell": {"a": 8.877, "c": 22.802}, "sites": [["Ag", "6b", 0, 0, 0], ["Zr", "12c", 0, 0, 0.1449], ["P", "18e", 0.2896, 0, 0.25], ["O", "36f", 0.0156, 0.1992, 0.1951], ["O", "36f", 0.0248, 0.1957, 0.9127]], "relaxed_in": "r²SCAN", "starting_structure": "a calculated one from the Materials Cloud three-dimensional crystals database, as copied in the data set Massive Atomic Diversity"}, "values": {"sites": {"Ag": {"Vzz_1e21_V_per_m2": -3.57, "asymmetry": 0.0}, "Zr": {"Vzz_1e21_V_per_m2": -0.72, "asymmetry": 0.0, "isotope": "91Zr", "quadrupole_coupling_size_MHz": 3.05, "highest_NQR_line_MHz": 0.916}, "P": {"Vzz_1e21_V_per_m2": 0.34, "asymmetry": 0.43}, "O1": {"Vzz_1e21_V_per_m2": 9.2, "asymmetry": 0.04, "Vzz_axis": "towards a neighbouring P", "isotope": "17O", "quadrupole_coupling_size_MHz": 5.7, "highest_NQR_line_MHz": 1.71}, "O2": {"Vzz_1e21_V_per_m2": 9.08, "asymmetry": 0.31, "Vzz_axis": "at right angles to c (towards a neighbouring P)", "isotope": "17O", "quadrupole_coupling_size_MHz": 5.62, "highest_NQR_line_MHz": 1.66}}}, "ground_state": {"method": "r²SCAN", "program": "dft", "energy_above_hull_meV_per_atom": 0, "magnetic_order": "none"}, "notes_on_the_results": {"notes": ["By Löwdin's projections, O1's p orbital along the axis of Vzz holds 1.55 electrons, and the two across it 1.78 each on average; O2's p orbital along the axis of Vzz holds 1.55 electrons, and the two across it 1.78 each on average. These counts move charge from anions to cations, so they compare only between sites with like neighbours, and to about 0.03 electron. In our tests such counts followed large changes of a gradient, but not always those of about 10%."]}, "run_times": {"this_property": ["r²SCAN single point with electric field gradients (36 atoms, 108 k-points): 14 s on 16 vCPUs (AMD EPYC).", "r²SCAN single point (36 atoms, 108 k-points): 11 s on 16 vCPUs (AMD EPYC).", "Together these used 6.7 vCPU-minutes."]}}